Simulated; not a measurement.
{"formula": "ScWN3", "space_group": "P2_1/m", "property": "relaxed structure and formation energy", "method": {"name": "r²SCAN", "program": "our DFT code", "known_error": "On compounds other than oxides and halides in our tests, it missed measured formation enthalpies by 0.06 eV per atom and volumes by 1.6% on average. Its competing phases and elements may have used any of our builds. Put on one zero, their energies agreed within 0.13 meV per atom in nine of ten, but about one magnetic run in fifty ended in another state."}, "notes": ["A learned potential took the relaxation's first steps, and DFT finished it. No distortion of lower symmetry was looked for, except any that an order of spins or orbitals brings, so the crystal may be unstable against one.", "The values with spin–orbit coupling rest on a further run, with no atom moved. All the others leave it out. In our tests on six compounds, our DFT code and VASP differed by 0.01 eV per atom on average in the coupling's effect on the formation energy.", "The hull is built from a list of measured and predicted phases of these elements, in the same method. Most of those were relaxed by a learned potential and then loosely by DFT, which in a few left the potential's cell as it was.", "In our tests the cohesive energies of 22 transition metals missed by 0.4 eV per atom on average, and a compound carries its elements' errors in proportion.", "A label such as N1 counts that element's sites, in the structure's order.", "The formation energy is relative to hcp Sc (ferromagnetic in r²SCAN, unlike the real metal; the moments lower that metal by about 40 meV per Sc atom), bcc W and N₂ molecules.", "The gap in r²SCAN is typically 20 to 30% too narrow, by our tests."], "structure": {"cell": {"a": 5.458, "b": 3.319, "c": 7.559, "beta": 99.1}, "sites": [["Sc", "2e", 0.2328, 0.25, 0.4198], ["W", "2e", 0.3237, 0.25, 0.8229], ["N", "2e", 0.0397, 0.25, 0.6559], ["N", "2e", 0.5338, 0.25, 0.654], ["N", "2e", 0.6948, 0.25, 0.0559]], "relaxed_in": "r²SCAN", "before_relaxation": {"source": "a calculated one from the Alexandria database", "space_group": "P2_1/m", "cell": {"a": 5.498, "b": 3.347, "c": 7.667, "beta": 99.71}, "sites": [["Sc", "2e", 0.2321, 0.25, 0.4218], ["W", "2e", 0.329, 0.25, 0.8216], ["N", "2e", 0.0416, 0.25, 0.6543], ["N", "2e", 0.538, 0.25, 0.6532], ["N", "2e", 0.6923, 0.25, 0.0583]]}}, "values": {"formation_energy_eV_per_atom": -1.127, "energy_above_hull_meV_per_atom": 28, "cohesive_energy_eV_per_atom": 6.4, "band_gap_eV": 1.47, "gap_is_direct": true, "least_direct_gap_eV": 1.47, "density_g_per_cm3": 6.65, "volume_Å3_per_atom": 13.52, "magnetic_order": "none", "formation_energy_with_spin_orbit_eV_per_atom": -1.115, "band_gap_with_spin_orbit_eV": 1.47, "least_direct_gap_with_spin_orbit_eV": 1.47, "dimensions_of_bonding": 3, "is_polar": false, "nearest_neighbours_Å": {"W–N": 1.84, "Sc–N": 2.21}, "neighbours": {"Sc": "6 N (1 at 2.21, 3 at 2.22 and 2 at 2.24 Å), 1 W at 3.01 Å and 6 Sc (2 at 3.32 and 4 at 3.41 Å) [distorted ScN₆ trigonal prism]", "W": "5 N (4 at 1.84 to 1.91 and 1 at 2.47 Å), 1 Sc at 3.01 Å and 4 W (2 at 3.32 and 2 at 3.46 Å)", "N1": "1 W at 1.84 Å and 3 Sc (1 at 2.21 and 2 at 2.24 Å)", "N2": "1 W at 1.85 Å and 3 Sc at 2.22 Å", "N3": "3 W (2 at 1.91 and 1 at 2.47 Å, the nearest two 121° apart)"}, "lowest_mixture_of_other_formulas": [{"formula": "W2N3", "space_group": "Cm", "share_of_atoms": 0.5, "formation_energy_eV_per_atom": -0.562, "structure_is_from": "the Materials Project"}, {"formula": "ScN", "space_group": "Fm-3m", "share_of_atoms": 0.4, "formation_energy_eV_per_atom": -2.18, "structure_is_from": "the Materials Project"}, {"formula": "N2", "space_group": "Pa-3", "share_of_atoms": 0.1, "formation_energy_eV_per_atom": -0.016, "structure_is_from": "the Materials Project"}], "energy_above_that_mixture_meV_per_atom": 28}, "notes_on_the_results": {"notes": ["Through its 6 N, Sc shares edges with 6 Sc and 1 W, and corners with 4 W. Through its 5 N, W shares edges with 1 Sc and 2 W, and corners with 4 Sc and 2 W (W–N–W 121°).", "Another structure of this formula, one from the Materials Project in space group P-1, lies 150 meV per atom above the crystal.", "No moments survive from a start with parallel spins.", "The band gap is direct, at Γ."]}, "run_times": {"relaxation_and_ground_state": ["The learned potential PET-MAD, first guess at the structure, which DFT may not use (10 atoms): 10 s on 4 vCPUs (Intel Xeon).", "Our DFT code, r²SCAN single point, 3 runs (10 atoms): from 7 s (48 k-points) to 14 s (294 k-points) on 4 vCPUs (AMD EPYC), summing to 32 s.", "Our DFT code, r²SCAN relaxation (10 atoms, 72 k-points, 7 steps): 11 s on 4 vCPUs (AMD EPYC).", "Our DFT code, r²SCAN single point with band energies, 2 runs (10 atoms, 72 k-points): 9 s (bands at 5 k-points) and 10 s (bands at 152 k-points) on 4 vCPUs (AMD EPYC).", "Our DFT code, r²SCAN+SOC single point with band energies (10 atoms, 48 k-points, bands at 13 k-points): 8 s on 16 vCPUs (AMD EPYC).", "Together these used 6.9 vCPU-minutes."]}}